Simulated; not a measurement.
{"material": "amorphous SiO₂/largely crystalline HfO₂ with an oxide layer of 50% Eu and 50% Lu, at 10.9×10¹⁴ cations/cm²", "family": "thinner and thicker dipole layers between amorphous silica and largely crystalline hafnia", "design": {"dopant": "Eu", "codopant": "Lu", "share": 50, "cations": 12}, "added_cations_1e14_per_cm2": {"Eu": 5.44, "Lu": 5.44}, "method": "Learned potentials made this structure. NEP89 quenched the two films, and PET-MAD relaxed them, and then, with every mass set to 25 u, melted the middle of the stack at 5000 K, held it at 3200 K for 4.5 ps, cooled it to 1400 K in 9 ps and then to 100 K, and relaxed it. r²SCAN in VASP at 420 eV (PAW, Γ point, dipole correction) then relaxed it for up to 12 steps, towards 0.12 eV/Å. Atoms tagged 0 stayed where the potentials put them, and those tagged 2 moved as one body. A threshold shift is the vacuum step of a blank, which is the same stack with a layer of HfO₂, less this stack's. The learned potential is poor for open 4f shells, so it melted Y in place of Eu, and only the DFT relaxation tells the two apart. There Eu is trivalent, with its 4f electrons held in the core, so their levels are left out of the gap. Our DFT code has no PAW file of Eu, Gd or Yb with 4f in the core, so VASP calculated these cells. The undoped ones are our DFT code's. The blank's layer has as many cations as this one. What HSE06 adds to the blank is taken from a blank with eight. No cell was tested for whether bonds still join the silica to the hafnia.", "check_against_measurements": "At this dose the method failed its check. With La, Al and Y, mean shifts from the blank were 0.37 V off, where predicting no shift gives 0.29, though the three came out in the measured order. From the stack with no layer, which wasn't the check's zero, they were 0.20 V off. The measured values were interpolated or scaled from other doses, and the other elements and quantities are unchecked at this one. No measured shift was compared for Eu. No measured shift was compared for Lu.", "limits": "There is no silicon channel, gate metal or fixed charge, and the layer was put at the interface by hand. The potentials have no explicit long-range electrostatics. PET-MAD's energies favour large dipoles more than r²SCAN's do, so it probably exaggerates differences between layers. The slab's free faces can set its gap. The melt's height is fixed by an assumed volume for each oxide, which the added thickness mostly repeats.", "note": "This is one small glass. Its step scatters from glass to glass by 0.6 to 1.2 V, depending on the layer, so only the mean of many is a prediction. A state's shares are of its weight inside VASP's PAW spheres, and another division would give other shares.", "zero_of_the_shifts": "The blank only adds HfO₂ to HfO₂, which should shift nothing, yet its vacuum step lies 0.41 ± 0.05 V from that of the stack with no layer, for an unknown cause. So the zero of these shifts is unsure by about that much, and those from the blank were mostly more negative than the measured ones.", "threshold_shift_of_all_cells_V": {"mean": -0.545, "standard_error": 0.083, "cells": 128, "mean_from_the_stack_with_no_layer": -0.135}, "r2SCAN": {"vacuum_step_hafnia_less_silica_eV": -2.128, "slab_gap_eV": 3.587, "highest_filled_state_shares": {"Si": 0.01, "O": 0.94, "Hf": 0.0, "Lu": 0.01, "Eu": 0.05}, "lowest_empty_state_shares": {"Si": 0.0, "O": 0.15, "Hf": 0.85, "Lu": 0.0, "Eu": 0.0}, "threshold_shift_V": 1.082, "largest_force_left_eV_per_angstrom": 0.393, "dopants": {"Eu": {"effective_coordination_number": 5.31, "oxygen_bond_angstrom": 2.29, "share_of_its_oxygens_on_Si": 0.57, "share_of_its_oxygens_on_Hf": 0.36}, "Lu": {"effective_coordination_number": 5.71, "oxygen_bond_angstrom": 2.224, "share_of_its_oxygens_on_Si": 0.53, "share_of_its_oxygens_on_Hf": 0.65}}, "Si_O_Si_bridges": 34, "oxygens_on_one_Si": 27, "O_O_bonds": 0}, "structure_from_the_learned_potentials": {"cell_angstrom": [10.5, 10.5, 31.0], "elements": "Si O O Si Si Si Si O O Si Si O Si O O O O O O Si O O Si O O O O Si O Si O Si O O O O O O Si O O O Si O Si O Si Si O Si O Si Si O O Si O O O O O O O Si O Si O O O O O O O O O Hf Hf Hf O O O Hf O Hf O Hf O Hf Hf Hf O O O Hf O O Hf Hf O O Hf Hf O O O Hf O O Hf O O Hf O O O O O Hf Hf O O Hf O O Hf O O Hf Hf O O O O O O O O O O O Hf O O O Lu O O O O O Lu O Eu Lu O Eu O O Eu O O O O Eu O O Lu Eu Lu Lu Eu O O O", "tags": "000110000011010101110110011001011111011101001111100011011110010010101010121212222212222122112112112121211122111211212122112212222111211211211122111111111111111111111111111111", "positions_angstrom": [[0.76, 0.581, 6.166], [4.452, 4.374, 8.332], [8.65, 3.185, 7.055], [1.86, 4.482, 16.315], [9.528, 7.663, 12.876], [4.683, 7.5, 6.865], [5.706, 1.906, 6.258], [0.191, 9.733, 6.872], [2.17, 0.05, 5.513], [8.631, 1.666, 6.466], [6.962, 8.174, 14.492], [8.424, 8.63, 13.664], [9.533, 9.768, 8.015], [9.946, 1.258, 13.247], [4.379, 6.017, 6.252], [7.943, 3.52, 14.316], [1.183, 1.844, 7.091], [0.217, 4.088, 12.994], [3.523, 5.183, 13.225], [7.12, 2.93, 13.044], [5.341, 3.475, 5.993], [5.523, 10.259, 9.846], [4.088, 3.832, 12.524], [3.704, 10.429, 7.768], [3.813, 7.754, 8.221], [4.059, 8.231, 10.696], [10.056, 8.382, 11.542], [9.352, 4.511, 7.658], [2.787, 3.875, 6.355], [7.019, 6.391, 16.793], [4.206, 8.718, 5.875], [4.86, 0.024, 17.819], [10.249, 9.991, 9.492], [0.864, 0.799, 18.024], [7.847, 3.152, 11.66], [5.318, 5.355, 10.743], [7.197, 1.58, 5.715], [6.412, 8.752, 11.806], [4.149, 4.952, 9.805], [8.725, 6.278, 12.593], [8.646, 0.603, 7.708], [3.579, 3.701, 10.876], [1.56, 3.396, 7.302], [2.054, 3.38, 8.847], [3.063, 7.571, 9.62], [6.178, 6.88, 13.881], [2.665, 9.646, 12.76], [2.544, 2.531, 10.131], [1.575, 8.175, 9.722], [7.62, 7.162, 8.014], [9.89, 1.242, 5.472], [4.726, 0.668, 8.798], [5.124, 9.371, 11.171], [2.444, 0.06, 14.11], [8.622, 8.436, 8.011], [0.616, 9.159, 10.586], [7.229, 6.911, 9.516], [3.643, 1.441, 9.758], [1.98, 4.992, 17.884], [9.582, 4.357, 9.254], [0.354, 4.46, 7.023], [1.602, 10.014, 11.567], [4.675, 0.869, 5.538], [4.265, 4.461, 6.707], [6.728, 1.415, 13.471], [3.661, 10.243, 6.143], [2.903, 5.974, 9.826], [8.454, 5.859, 7.43], [8.479, 1.492, 16.324], [5.608, 1.663, 7.875], [5.697, 3.879, 12.925], [6.298, 7.531, 7.127], [4.528, 6.59, 19.482], [6.593, 1.607, 25.525], [9.809, 8.637, 21.769], [5.155, 1.606, 24.0], [6.806, 8.504, 19.134], [10.411, 5.101, 23.995], [6.268, 10.354, 23.713], [9.038, 5.1, 25.464], [3.742, 6.861, 23.52], [10.405, 1.605, 23.997], [2.548, 1.953, 20.912], [5.153, 8.607, 24.005], [3.74, 10.359, 23.517], [7.741, 10.354, 25.098], [9.0, 3.345, 23.512], [8.861, 6.712, 21.396], [7.743, 6.853, 25.098], [7.744, 3.35, 25.096], [1.95, 7.277, 20.673], [4.351, 0.379, 19.37], [3.782, 8.611, 25.477], [7.11, 2.939, 16.619], [7.829, 1.884, 21.153], [8.994, 6.855, 23.513], [3.762, 6.746, 21.318], [0.72, 8.561, 19.851], [1.341, 8.606, 25.525], [10.264, 5.123, 21.887], [2.491, 6.855, 25.102], [8.681, 10.499, 21.421], [6.276, 3.354, 23.704], [9.84, 10.403, 19.762], [1.748, 8.443, 18.159], [0.892, 1.356, 19.992], [1.027, 3.353, 23.704], [6.599, 5.102, 25.525], [3.71, 10.495, 21.286], [7.57, 4.976, 16.22], [9.987, 6.894, 19.733], [2.492, 3.353, 25.099], [10.158, 9.95, 15.892], [7.904, 4.854, 21.031], [1.02, 6.855, 23.712], [4.488, 8.668, 21.723], [1.018, 10.356, 23.711], [9.153, 3.359, 21.399], [2.488, 10.356, 25.101], [9.034, 8.605, 25.468], [4.965, 1.552, 21.851], [2.125, 6.619, 14.302], [3.784, 1.606, 25.474], [3.749, 3.352, 23.516], [3.837, 3.412, 21.417], [6.268, 6.856, 23.714], [1.347, 5.103, 25.525], [10.405, 8.606, 23.997], [5.16, 5.103, 24.001], [7.119, 7.363, 20.786], [7.012, 10.08, 20.412], [1.826, 10.058, 20.722], [8.99, 10.356, 23.511], [5.066, 5.172, 21.88], [3.872, 0.271, 16.57], [6.594, 8.604, 25.528], [2.6, 4.917, 21.19], [10.47, 3.198, 19.844], [1.341, 1.609, 25.526], [8.254, 9.221, 18.067], [9.427, 0.19, 17.516], [10.252, 1.486, 21.849], [3.787, 5.104, 25.47], [9.034, 1.6, 25.47], [3.459, 6.917, 17.532], [6.305, 9.613, 14.766], [1.699, 2.994, 15.76], [4.92, 3.463, 19.808], [2.612, 8.068, 13.022], [7.144, 3.404, 18.532], [9.473, 5.078, 14.31], [5.416, 2.974, 15.62], [9.864, 3.335, 11.08], [8.557, 0.331, 14.343], [1.375, 2.263, 11.152], [1.284, 2.227, 13.637], [2.651, 7.869, 15.711], [0.732, 5.42, 15.564], [1.84, 9.846, 16.354], [5.181, 8.918, 17.963], [4.201, 10.167, 12.325], [5.394, 6.297, 16.638], [7.651, 7.562, 15.871], [6.779, 6.645, 11.512], [3.207, 5.309, 15.745], [6.153, 1.016, 17.686], [5.192, 5.058, 14.876], [0.986, 5.233, 19.854], [6.252, 5.175, 19.76], [6.199, 1.765, 19.758], [4.793, 0.888, 14.481], [7.277, 6.592, 18.359], [0.18, 7.164, 13.88], [3.563, 2.469, 13.186]]}, "structure_after_r2SCAN": {"cell_angstrom": [10.5, 10.5, 31.0], "elements": "Si O O Si Si Si Si O O Si Si O Si O O O O O O Si O O Si O O O O Si O Si O Si O O O O O O Si O O O Si O Si O Si Si O Si O Si Si O O Si O O O O O O O Si O Si O O O O O O O O O Hf Hf Hf O O O Hf O Hf O Hf O Hf Hf Hf O O O Hf O O Hf Hf O O Hf Hf O O O Hf O O Hf O O Hf O O O O O Hf Hf O O Hf O O Hf O O Hf Hf O O O O O O O O O O O Hf O O O Lu O O O O O Lu O Eu Lu O Eu O O Eu O O O O Eu O O Lu Eu Lu Lu Eu O O O", "tags": "000110000011010101110110011001011111011101001111100011011110010010101010121212222212222122112112112121211122111211212122112212222111211211211122111111111111111111111111111111", "positions_angstrom": [[0.76, 0.581, 6.166], [4.452, 4.374, 8.332], [8.65, 3.185, 7.055], [1.968, 4.403, 16.247], [9.588, 7.601, 12.857], [4.683, 7.5, 6.865], [5.706, 1.906, 6.258], [0.191, 9.733, 6.872], [2.17, 0.05, 5.513], [8.631, 1.666, 6.466], [7.028, 8.12, 14.478], [8.466, 8.569, 13.621], [9.533, 9.768, 8.015], [9.777, 1.241, 13.085], [4.379, 6.017, 6.252], [7.859, 3.664, 14.205], [1.183, 1.844, 7.091], [0.183, 4.016, 13.044], [3.503, 5.167, 13.165], [7.093, 2.938, 12.972], [5.341, 3.475, 5.993], [5.522, 10.242, 9.835], [4.043, 3.809, 12.464], [3.704, 10.429, 7.768], [3.813, 7.754, 8.221], [4.048, 8.208, 10.681], [10.084, 8.299, 11.5], [9.352, 4.511, 7.658], [2.787, 3.875, 6.355], [7.208, 6.27, 16.762], [4.206, 8.718, 5.875], [4.969, -0.03, 17.759], [10.235, 9.994, 9.496], [0.93, 0.756, 17.956], [7.733, 3.105, 11.543], [5.235, 5.311, 10.762], [7.197, 1.58, 5.715], [6.403, 8.688, 11.793], [4.086, 4.933, 9.791], [8.798, 6.203, 12.611], [8.646, 0.603, 7.708], [3.5, 3.686, 10.85], [1.56, 3.396, 7.302], [2.054, 3.38, 8.847], [3.048, 7.562, 9.601], [6.192, 6.84, 13.907], [2.686, 9.589, 12.725], [2.512, 2.49, 10.112], [1.576, 8.199, 9.674], [7.62, 7.162, 8.014], [9.89, 1.242, 5.472], [4.726, 0.668, 8.798], [5.133, 9.334, 11.145], [2.453, -0.022, 14.086], [8.622, 8.436, 8.011], [0.612, 9.146, 10.566], [7.207, 6.886, 9.503], [3.64, 1.427, 9.759], [2.147, 4.939, 17.8], [9.582, 4.357, 9.254], [0.354, 4.46, 7.023], [1.586, 9.978, 11.578], [4.675, 0.869, 5.538], [4.265, 4.461, 6.707], [6.779, 1.42, 13.468], [3.661, 10.243, 6.143], [2.852, 5.969, 9.806], [8.454, 5.859, 7.43], [8.543, 1.516, 16.223], [5.608, 1.663, 7.875], [5.644, 3.829, 12.881], [6.298, 7.531, 7.127], [4.552, 6.526, 19.388], [6.647, 1.614, 25.404], [9.885, 8.643, 21.682], [5.209, 1.612, 23.878], [6.96, 8.493, 19.028], [10.465, 5.108, 23.874], [6.322, 10.361, 23.591], [9.092, 5.107, 25.342], [3.796, 6.868, 23.398], [10.459, 1.612, 23.875], [2.615, 1.96, 20.804], [5.207, 8.614, 23.883], [3.794, 10.366, 23.395], [7.795, 10.361, 24.976], [9.054, 3.352, 23.39], [8.921, 6.717, 21.296], [7.797, 6.86, 24.976], [7.798, 3.357, 24.974], [1.984, 7.296, 20.676], [4.448, 0.335, 19.3], [3.836, 8.618, 25.356], [7.215, 2.956, 16.587], [7.895, 1.878, 21.066], [9.048, 6.862, 23.391], [3.809, 6.746, 21.219], [0.802, 8.553, 19.777], [1.395, 8.613, 25.403], [10.304, 5.11, 21.786], [2.545, 6.862, 24.98], [8.767, 10.507, 21.314], [6.33, 3.361, 23.582], [9.913, 10.407, 19.676], [1.845, 8.288, 18.123], [0.964, 1.352, 19.906], [1.081, 3.36, 23.583], [6.653, 5.108, 25.403], [3.776, 10.49, 21.189], [7.961, 4.907, 16.306], [10.031, 6.925, 19.644], [2.546, 3.36, 24.977], [10.19, 9.975, 15.794], [7.963, 4.867, 20.925], [1.074, 6.862, 23.59], [4.542, 8.667, 21.625], [1.072, 10.363, 23.589], [9.197, 3.365, 21.281], [2.542, 10.363, 24.98], [9.088, 8.612, 25.346], [5.025, 1.554, 21.745], [2.175, 6.549, 14.238], [3.838, 1.613, 25.352], [3.803, 3.359, 23.394], [3.893, 3.41, 21.308], [6.322, 6.863, 23.592], [1.401, 5.11, 25.403], [10.459, 8.613, 23.876], [5.214, 5.11, 23.879], [7.199, 7.394, 20.714], [7.122, 10.086, 20.284], [1.9, 10.069, 20.613], [9.044, 10.363, 23.389], [5.13, 5.17, 21.77], [3.945, 0.211, 16.542], [6.648, 8.611, 25.406], [2.665, 4.923, 21.125], [10.497, 3.167, 19.733], [1.395, 1.616, 25.404], [8.403, 9.196, 17.96], [9.499, 0.216, 17.423], [10.321, 1.498, 21.747], [3.841, 5.111, 25.348], [9.088, 1.607, 25.348], [3.617, 6.783, 17.405], [6.413, 9.581, 14.758], [1.78, 2.897, 15.765], [4.99, 3.443, 19.723], [2.641, 8.01, 12.982], [7.222, 3.365, 18.504], [9.5, 5.066, 14.344], [5.511, 3.002, 15.621], [9.826, 3.287, 11.082], [8.524, 0.264, 14.293], [1.359, 2.166, 11.133], [1.214, 2.103, 13.632], [2.754, 7.752, 15.663], [0.834, 5.335, 15.503], [1.906, 9.753, 16.321], [5.318, 8.867, 17.89], [4.21, 10.135, 12.297], [5.585, 6.058, 16.604], [7.755, 7.466, 15.82], [6.807, 6.532, 11.525], [3.304, 5.233, 15.665], [6.247, 0.981, 17.625], [5.223, 4.993, 14.778], [1.046, 5.228, 19.725], [6.294, 5.15, 19.688], [6.265, 1.75, 19.691], [4.8, 0.9, 14.466], [7.372, 6.56, 18.332], [0.236, 7.136, 13.885], [3.516, 2.454, 13.143]]}, "run_times": ["melt and quench of 2 cells with the learned potential PET-MAD, 64 runs (174 atoms): 2,977 to 5,186 s each on 4 vCPUs (AMD EPYC, Intel Xeon).", "r²SCAN relaxation in VASP, 128 runs (174 atoms): 2,202 to 7,858 s each on 16 vCPUs (AMD EPYC, Intel Xeon).", "HSE06 single point in VASP, 4 runs (174 atoms): 1,638 to 2,605 s each on 16 vCPUs (AMD EPYC, Intel Xeon)."]}